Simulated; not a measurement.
{"formula": "Cd4TeSeS2", "space_group": "I-42m", "property": "point defect", "of": {"defect": "Te vacancy"}, "method": {"name": "DD-RSH-CAM supercell at one k-point, with the atoms held where r²SCAN+rVV10 left them after a search in PBEsol, and corrected for its size", "program": "VASP 6.6.1, with our DFT code for the band gap and the permittivities, and pydefect 0.10.1 for the correction", "known_error": "Seven anion vacancies' levels were 0.2 eV from measured ones on average."}, "notes": ["Charges from +2 to 0 were calculated, in a supercell of 48 atoms whose images lie 11.4 Å apart. There, at one mean-value k-point, away from Γ, VASP relaxed seven defect structures with PBEsol, and then, with r²SCAN+rVV10, the best at each charge that the defect held. A relaxation stops, often at its first step in the second functional, once it is predicted to gain under 4 meV more in the first or 8 meV in the second, and that gain is counted. One that runs out of steps may have up to 50 meV left. The size correction (after Kumagai and Oba) uses a static permittivity of 9.8.", "The remaining notes are on the crystal's structure and ground state.", "Without spin–orbit coupling, a narrow gap in r²SCAN+rVV10 of a compound of Sb, Te, Hg or Tl can be too wide as well as too narrow.", "With spin–orbit coupling a gap in r²SCAN+rVV10 is usually too narrow, so it needn't be nearer the real one than the gap without."], "caution": "Some of these results are doubtful; see the notes after them.", "structure": {"cell": {"a": 6.09, "c": 12.104}, "sites": [["Cd", "8i", 0.2392, 0.2392, 0.3644], ["Te", "2a", 0, 0, 0], ["Se", "2b", 0, 0, 0.5], ["S", "4d", 0, 0.5, 0.25]], "relaxed_in": "r²SCAN+rVV10", "starting_structure": "a calculated one from the Alexandria database"}, "values": {"host_band_gap_eV": 2.03, "stable_charges": [2, 0], "further_charges_may_be_stable": true, "transition_levels": [{"charges": "+2/0", "above_valence_band_eV": 1.36, "below_conduction_band_eV": 0.67}]}, "ground_state": {"method": "r²SCAN+rVV10", "program": "our DFT code", "energy_above_hull_meV_per_atom": 24, "magnetic_order": "none"}, "notes_on_the_results": {"notes": ["VASP then ran DD-RSH-CAM on three of the defect's structures and on the perfect cell, with the atoms held. Those are the states that were stable in r²SCAN or might become so, and the hybrid hasn't tested any other charge. The valence-band top is the perfect cell's highest level, moved by r²SCAN's step from its k-point to the true top, and the gap of 2.0 eV is DD-RSH-CAM's by our DFT code. These values leave out spin–orbit coupling, which narrows the ground state's gap by 0.14 eV. DD-RSH-CAM's share of exact exchange falls from 100% at short range to 16% at long range, which is the inverse of the crystal's electronic permittivity, and is half way between at 0.4 Å.", "As the Fermi level rises through the gap, the defect's charge goes from +2 to 0. (+2/0) lies 1.36 eV above the valence-band top and 0.67 eV below the conduction-band bottom. It takes more than one electron at once (negative U), and there the charge +1 lies 0.37 eV higher. No negative state was found to be stable in the gap.", "Counting from the valence-band top, the study from r²SCAN+rVV10's energies, in HSE06's gap of 1.6 eV, has (+2/0) at 0.89 eV. That puts (+2/0) 0.70 eV below HSE06's conduction-band bottom.", "At a charge of +2, its 4 nearest Cd (at first 2.78 Å away) move about 0.45 Å outwards. At a charge of 0, its 4 nearest Cd (at first 2.78 Å away) move by up to 0.2 Å outwards and 0.9 Å inwards.", "No run was made at a negative charge, since the search stops where PBEsol shows no level of the defect's own for more electrons, so such a state isn't ruled out."]}, "run_times": {"this_property": ["Our DFT code, r²SCAN DFPT permittivity and Born charges with their ground state (8 atoms, 5×5×5 k-mesh, 8×8×8 k-mesh for the density and further k-points of its own for the field's response): 65 s on 16 vCPUs (AMD EPYC).", "Our DFT code, RPA@r²SCAN dielectric matrix at one q-point with its ground state (8 atoms, 4 k-points, 936 empty bands, 150 eV screening cutoff): 24 s on 16 vCPUs (AMD EPYC).", "Our DFT code, DD-RSH-CAM single point (8 atoms, 75 k-points): 53 s on 16 vCPUs (AMD EPYC).", "Our DFT code, r²SCAN single point, 2 runs (8 atoms): 6 s (75 k-points) and 24 s (200 k-points) on 4 vCPUs.", "Our DFT code, r²SCAN single point with band energies, 3 runs (8 atoms, 75 k-points): from 10 s (bands at 4 k-points) to 15 s (bands at 3 k-points) on 4 vCPUs (Intel Xeon), summing to 36 s.", "Our DFT code, HSE06 single point (8 atoms, 75 k-points): 44 s on 16 vCPUs (AMD EPYC).", "Our DFT code, r²SCAN DFPT Γ-point phonons, permittivity and Born charges with their ground state (8 atoms, 5×5×5 k-mesh, 8×8×8 k-mesh for the density and further k-points of its own for the field's response): 2.3 min on 16 vCPUs (AMD EPYC).", "pydefect, finite-size charge corrections, 8 runs: 2 to 4 s each on 4 vCPUs, summing to 23 s.", "Its runs, timed or not, include those on the perfect crystal, and the semilocal search for the defect's structures."]}}